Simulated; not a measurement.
{"step": "NH3* → NH2* + H*", "face": "Ni₂Al₃(10-11)", "about": "Part of a network of reactions for the thermal atomic layer deposition of Ni2Al3 on itself. The slab was cut from the crystal at rev-vdW-DF2's lattice (a = 4.023, c = 4.895 Å), and is 8.5 Å thick, with its lowest 56% of atoms held and Al outermost. In rev-vdW-DF2 it had the lowest surface energy of 27 endings of 9 low-index faces that aren't polar, each in its smallest cell, at chemical potentials midway between those of the film's equilibria with its two neighbouring solids. In rev-vdW-DF2's tests of this slab with Cl, CO and an adatom, a finer k-mesh than the energies' moved an energy of adsorption by up to 0.01 eV (0.9%), a wider cell (where the site was the same) by 0.01 eV (0.9%), and more held layers by 0.04 eV (2.9%), where the percentages are of those energies' mean size.", "method": "Plane-wave PAW DFT in our DFT code. rev-vdW-DF2 made the structures and vibrations, from starts that learned potentials proposed, and r²SCAN+rVV10, optB88-vdW and RPBE are single points on those structures. optB88-vdW is close kin to rev-vdW-DF2, so their agreement shows little, and RPBE has no dispersion, so it binds large fragments too weakly. A star marks what is adsorbed. Each fragment is alone in its cell on a clean face, where a film that grows is crowded and rough. Energies are electronic, with no zero-point energy unless they say so. The slab is Al60Ni30, with its lowest 50 atoms held, in a cell of 1.21 nm² by 25 Å, with a dipole correction. Its k-mesh is 2×2 shifted for structures and 3×3 for energies, which are extrapolated from a Gaussian smearing of 0.2 eV. Each energy had a search for lower electronic states. rev-vdW-DF2's also tested for a magnet, and the other methods have spin only where it found one. Wavenumbers are with the slab held still, so by the reduced mass the stretch of a bond to one of its atoms is too low, by up to about half where that atom is much the lighter. Reactants and products are each at their lowest found, and apart, from runs that aren't among those timed here. Free molecules and solids were relaxed in rev-vdW-DF2 too, in cells and meshes of their own, and each method has one cutoff for them and the slab. Atoms count as bonded within 1.22 times the sum of their covalent radii plus 0.1 Å, and hollows of different stacking aren't told apart.", "search": "The learned potential PET-MAD began 18 scans and 40 guesses with the bonds half made, and refined the lowest, which it also tried at 24 other places. Another learned potential climbed from 32 copies of the lowest tops. DFT tried 3 of the lowest paths, and a lower one may exist. Moves between sites and conformers are taken to be faster than the step. One calculator jumped between all these structures, which is the likely cause of any warning on its trajectory's energy.", "known_errors": ["Against 15 barriers of small molecules on Ru, Rh, Ir and NiAl, derived from measurements (three are those of functionals that match molecular beams, one of them RPBE), the mean absolute error was 0.41 eV (46% of the mean size) in rev-vdW-DF2, 0.50 (55%) in r²SCAN+rVV10, 0.35 (39%) in optB88-vdW and 0.16 (18%) in RPBE. On average rev-vdW-DF2 put the 7 from the gas 0.56 eV (77%) too low, the 5 splittings on the surface 0.29 eV (31%) too low and the 3 recombinations 0.28 eV (22%) too high. In rev-vdW-DF2, 29 differences between them of over 0.2 eV (0.87 on average) were 58% off, and 86% had the right sign. So rev-vdW-DF2 missed our pass mark (0.2 eV and 25%, with differences under 50% off and 85% right in sign). RPBE met it. Trends between faces are barely tested. No measured case had a halogen, a precursor or a large ligand, or was on Mo or a silicide.", "A random 162 steps were searched again on PET-MAD alone, about three times as hard and from another seed. In rev-vdW-DF2 its top was over 0.1 eV lower (about 14% of a typical barrier) in 24, and that much higher in 11. Only 10 of the lower ones were converged saddles that lead to the products, and those were at most 0.5 eV lower.", "As a test of the program alone, VASP made r²SCAN+rVV10 single points on the same structures for 1099 steps of smaller fragments without spin. Its barriers differed from our DFT code's by a mean 0.004 eV (0.6% of their mean size), and by at most 0.03."], "outcome": "The top is a saddle that was converged on DFT's forces, with a negative curvature along its mode. DFT relaxations from its two sides gave the structures before and after it. Those could stop at 0.05 eV/Å, so either may be a shelf and no true minimum.", "top_above_the_reactants_eV": {"rev-vdW-DF2": 0.83, "r²SCAN+rVV10": 0.96, "optB88-vdW": 0.79, "RPBE": 0.88, "range": "0.17 eV, 20% of their mean size (0.17 eV without RPBE)"}, "top_above_the_free_molecule_eV": {"rev-vdW-DF2": -0.29, "r²SCAN+rVV10": -0.27, "optB88-vdW": -0.33, "RPBE": 0.11, "range": "0.44 eV, 176% of their mean size (0.06 eV without RPBE)", "signs": "differ, but only by RPBE's"}, "reaction_energy_eV": {"rev-vdW-DF2": -0.94, "r²SCAN+rVV10": -0.99, "optB88-vdW": -1.04, "RPBE": -0.89, "range": "0.15 eV, 16% of their mean size (0.10 eV without RPBE)", "signs": "agree"}, "rates": {"about": "By transition-state theory, at kT/h over the highest in free energy of the top and the two sides, with no tunnelling, diffusion or count of equivalent paths. Where two fragments meet, a constant is per site, and is to be multiplied by both coverages. The adsorbate's atoms vibrate harmonically on a rigid slab, with imaginary modes and those under 50 cm⁻¹ raised to that, which understates the entropy of what is loosely bound.", "°C": [200, 300, 400], "forward": {"rev-vdW-DF2_zero_point_change_to_the_top_eV": -0.22, "rev-vdW-DF2_prefactor_over_the_top_at_300_°C_per_s": "1.2e+12", "log10_rate_constant_per_s": {"rev-vdW-DF2": [5.5, 6.7, 7.5], "r²SCAN+rVV10": [4.1, 5.6, 6.6], "optB88-vdW": [6.0, 7.1, 7.9], "RPBE": [5.0, 6.3, 7.2], "range": [1.9, 1.5, 1.3], "range_without_RPBE": [1.9, 1.5, 1.3]}}, "backward": {"rev-vdW-DF2_zero_point_change_to_the_top_eV": -0.08, "rev-vdW-DF2_prefactor_over_the_top_at_300_°C_per_s": "1.7e+13", "log10_rate_constant_per_s": {"rev-vdW-DF2": [-5.0, -1.7, 0.5], "r²SCAN+rVV10": [-6.8, -3.3, -0.8], "optB88-vdW": [-5.5, -2.2, 0.1], "RPBE": [-4.9, -1.7, 0.6], "range": [1.9, 1.6, 1.4], "range_without_RPBE": [1.8, 1.6, 1.3]}}, "from_the_gas": {"about": "Of an ideal gas that is trapped at every collision, and then either leaves or takes this step, on 15 sites a nm².", "collisions_per_site_and_s_at_10_Pa": [20000.0, 18000.0, 16000.0], "log10_chance_per_collision": {"rev-vdW-DF2": [0.0, -0.1, -0.2], "r²SCAN+rVV10": [0.0, -0.1, -0.3], "optB88-vdW": [0.0, 0.0, -0.1], "RPBE": [-3.0, -2.9, -2.8], "range": [3.0, 2.9, 2.7], "range_without_RPBE": [0.0, 0.1, 0.2]}}}, "in_rev-vdW-DF2": {"apart": {"NH3*": "N to 1 Al", "H*": "H to 1 Al", "NH2*": "N to 2 Al"}, "along_the_path": {"before": {"eV_against_the_top_on_the_structures_mesh": -0.87, "parting_N1–H3_Å": 1.03, "bonded": "N to 1 Al"}, "top": {"eV_against_the_top_on_the_structures_mesh": 0.0, "parting_N1–H3_Å": 1.51, "bonded": "N to 1 Al; H to 1 Al"}, "after": {"eV_against_the_top_on_the_structures_mesh": -1.71, "parting_N1–H3_Å": 3.02, "bonded": "N to 2 Al; H to 1 Al"}}, "at_the_top": {"bonds_to_the_slab_Å": {"N1–Al(s)": [1.92], "H3–Al(s)": [1.84]}, "own_bonds_Å": {"N1–H2": 1.02, "N1–H4": 1.02}, "bader_charge_e": -0.87, "bader_charges_e": {"N1": -1.3, "H2": 0.36, "H3": -0.28, "H4": 0.35}, "work_function_eV": {"clean": 3.87, "with_it": 3.72}, "largest_move_of_a_slab_atom_Å": 0.35, "wavenumbers_cm-1": "1269i 137 217 283 470 615 639 865 1070 1493 3369 3467", "structure_Å": "N1 0.00 0.00 2.07; H2 -0.74 -0.34 2.69; H3 -0.37 1.44 1.76; H4 0.87 0.04 2.61; Al(s) -0.01 -0.49 0.22; Al(s) -0.69 2.43 0.25"}}, "notes": ["No barrier was sought between the gas and its adsorbed state."], "run_times": ["a search for a fragment's poses with the learned potential PET-MAD (94 atoms): 107 s on 16 vCPUs (AMD EPYC).", "a search for a step's saddles with the learned potential PET-MAD (94 atoms): 953 s on 16 vCPUs (Intel Xeon).", "rev-vdW-DF2 search for a saddle and its ends in our DFT code, with the learned potential PET-MAD choosing the steps (94 atoms): 847 s on 16 vCPUs (Intel Xeon).", "rev-vdW-DF2 relaxation of a slab in our DFT code (90 atoms): 31 s on 16 vCPUs (AMD EPYC).", "rev-vdW-DF2 single point on a slab in our DFT code, with a search for lower electronic states, 3 runs (90 to 94 atoms): 43 to 650 s each on 16 vCPUs (AMD EPYC, Intel Xeon).", "r²SCAN+rVV10 single point on a slab in our DFT code, with a search for lower electronic states, 2 runs (90 to 94 atoms): 135 to 411 s each on 16 vCPUs (AMD EPYC, Intel Xeon).", "optB88-vdW single point on a slab in our DFT code, with a search for lower electronic states, 2 runs (90 to 94 atoms): 32 to 38 s each on 16 vCPUs (AMD EPYC).", "RPBE single point on a slab in our DFT code, with a search for lower electronic states, 2 runs (90 to 94 atoms): 42 to 79 s each on 16 vCPUs (AMD EPYC, Intel Xeon).", "searches for saddles and their ends with a learned potential, and not DFT (94 atoms): 19 s on one shared H100.", "rev-vdW-DF2 force constants of an adsorbate by finite differences in our DFT code (94 atoms): 616 s on 16 vCPUs (Intel Xeon)."]}